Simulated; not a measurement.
{"formula": "ScZr2In", "space_group": "P4/mmm", "property": "plasma frequency and Fermi velocity", "method": {"name": "r²SCAN", "program": "The DFT code and BoltzTraP2 26.3.1", "known_error": "In our tests on 28 metals, its plasma frequencies missed the measured ones by 13% in the median and were mostly too high, most of all in the magnets Fe and FeSn, at 1.7 and 2.6 times the measured."}, "notes": ["BoltzTraP2 interpolated the bands from 726 irreducible k-points. The sums over the Fermi surface are at 300 K, without spin–orbit coupling. The plasma frequency is Drude's, unscreened. All electrons are taken to have one mean free path λ, which isn't calculated. Correlations that make electrons heavier are left out.", "These are the figures of the magnetic order that is given, and can change much with that order."], "caution": "The crystal's structure or ground state is in some doubt; see the notes after the results.", "values": {"plasma_frequency_eV": 2.9, "rms_fermi_velocity_1e5_m_per_s": 2.88, "resistivity_times_mean_free_path_1e-16_ohm_m2": 18.5, "lowest_plasma_frequency_eV": 2.67, "highest_plasma_frequency_eV": 3.01, "resistivity_times_mean_free_path_along_best_axis_1e-16_ohm_m2": 16.9, "resistivity_times_mean_free_path_along_worst_axis_1e-16_ohm_m2": 22.8}, "structure": {"cell": {"a": 4.443, "c": 4.551}, "sites": [["Sc", "1a", 0, 0, 0], ["Zr", "2e", 0, 0.5, 0.5], ["In", "1c", 0.5, 0.5, 0]], "relaxed_in": "r²SCAN", "starting_structure": "a calculated one from the Alexandria database"}, "ground_state": {"method": "r²SCAN", "program": "dft", "energy_above_hull_meV_per_atom": 40, "magnetic_order": "antiferromagnetic"}, "notes_on_the_results": {"notes": ["The plasma frequency is 3.01 eV in the ab plane and 2.67 along c, with a root mean square of 2.90. On their own k-mesh, these sums have 0.87 states per eV and atom at the Fermi level.", "The resistivity times λ is 16.9 × 10⁻¹⁶ Ω m² in the ab plane and 22.8 along c, with a harmonic mean of 18.5.", "The remaining notes are on the crystal's structure and ground state.", "Another structure of this formula, one from Alexandria in space group I4/mmm, lies 5 meV per atom below the crystal.", "DFT often gives a metal weak moments that the real one lacks, so this one's may not be real."]}, "run_times": {"this_property": ["r²SCAN single point with band energies, 7 runs (8 atoms, 1,210 k-points, spin-polarised): from 23 s (bands at 56 k-points) to 43 s (bands at 726 k-points) on 16 vCPUs (AMD EPYC), summing to 3.9 min.", "BoltzTraP2, band interpolation and Boltzmann transport, 4 runs (8 atoms, 16 bands): from 3 s (56 irreducible k-points) to 8 s (726 irreducible k-points) on 4 vCPUs (AMD EPYC), summing to 19 s.", "Together these used 64 vCPU-minutes."]}}